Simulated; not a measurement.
{"formula": "Y2Sc3", "space_group": "I4/mmm", "property": "magnetic moments under pressure", "method": {"name": "r²SCAN, from cells of slightly less and more volume with the shape and atoms relaxed, at 0 K", "program": "dft", "known_error": "In our tests of r²SCAN on three strongly magnetic metals, the net moment's fall with pressure was within 12% of the measured one in two of them, but three times too small in YFe₂, and in 29 crystals whose d ln m/d ln V was 1 or more, another meta-GGA found no magnetic order in half, and typically differed by a factor of two in the rest."}, "notes": ["The remaining notes are on the crystal's structure and ground state.", "r²SCAN can give a metal moments that are too large, or that the real one lacks, and can choose the wrong order."], "caution": "The crystal's structure or ground state is in some doubt; see the notes after the results.", "values": {"log_moment_slope_with_log_volume": 0.61, "hydrostatic_bulk_modulus_GPa": 45.5}, "structure": {"cell": {"a": 3.519, "c": 23.17}, "sites": [["Y", "4e", 0, 0, 0.1901], ["Sc", "2a", 0, 0, 0], ["Sc", "4e", 0, 0, 0.4123]], "relaxed_in": "r²SCAN", "starting_structure": "a calculated one from the Alexandria database"}, "ground_state": {"method": "r²SCAN", "program": "dft", "energy_above_hull_meV_per_atom": 79, "magnetic_order": "antiferromagnetic"}, "notes_on_the_results": {"notes": ["With 2% less and more volume (steps of 0.02 in ln V), and the shape and atoms relaxed, in the same magnetic order, the pressure changes by +0.93 and −0.89 GPa, which is a bulk modulus of 45.5 GPa. Each 1% of volume changes a by 0.35% and c by 0.30%.", "The integral of the spin density's size, which is 0.81 μB per atom, changes by −1.36% when squeezed and by +1.07% when stretched, so d ln m/d ln V is 0.61.", "The remaining notes are on the crystal's structure and ground state.", "Against the structure on which the magnetic orders were first compared, the lowest one's relaxation strains the crystal by up to 1.8% and shifts atoms by up to 0.14 Å."]}, "run_times": {"this_property": ["r²SCAN relaxation in a fixed cell, 7 runs (5 atoms, 675 k-points, spin-polarised): from 10 s (1 step) to 35 s (3 steps) on 16 vCPUs, summing to 2.5 min."]}}